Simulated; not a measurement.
{"formula": "Ba2TiO4", "space_group": "P2_1/c", "property": "relaxed structure and ground state", "method": {"name": "vdW-DF-cx", "program": "VASP 6.6.1", "in_general": "The crystal is relaxed with density functional theory in VASP, a plane-wave PAW code, using vdW-DF-cx, a nonlocal van der Waals functional, with spin. DFT starts from a learned potential's guess (PET-MAD or PET-OMat) where that lies near the starting structure, and from the starting structure too where the guess goes far. A few collinear magnetic orders are tried wherever a moment survives, and the relaxation keeps the starting symmetry unless such an order lowers it. All this is at 0 K, for perfectly ordered crystals, without zero-point energy, spin–orbit coupling or a Hubbard U. VASP gives the energies, forces and stresses, and our own optimiser moves the atoms and the cell, with the stress corrected for the finite cutoff."}, "values": {"volume_Å3_per_atom": 17.37, "density_g_per_cm3": 5.28, "formation_energy_eV_per_atom": -3.17, "band_gap_eV": 4.31, "least_direct_gap_eV": 4.45, "magnetic_order": "none"}, "structure": {"cell": {"a": 6.09, "b": 7.638, "c": 11.783, "beta": 117.44}, "sites": [["Ba", "4e", 0.0263, 0.0003, 0.3017], ["Ba", "4e", 0.3077, 0.1571, 0.0751], ["Ti", "4e", 0.3428, 0.7201, 0.0825], ["O", "4e", 0.1398, 0.6744, 0.6374], ["O", "4e", 0.2558, 0.6814, 0.4259], ["O", "4e", 0.2811, 0.0111, 0.5669], ["O", "4e", 0.3319, 0.2367, 0.812]], "relaxed_in": "vdW-DF-cx", "starting_structure": "a measured one from the Crystallography Open Database", "before_relaxation": {"space_group": "P2_1/c", "cell": {"a": 6.096, "b": 7.681, "c": 11.902, "beta": 117.77}, "sites": [["Ba", "4e", 0.0285, 0.0002, 0.3006], ["Ba", "4e", 0.31, 0.1588, 0.0754], ["Ti", "4e", 0.3413, 0.7202, 0.0824], ["O", "4e", 0.1445, 0.6757, 0.6396], ["O", "4e", 0.2505, 0.6801, 0.4267], ["O", "4e", 0.2872, 0.0066, 0.569], ["O", "4e", 0.3333, 0.2366, 0.8143]]}}, "measured": ["Measured at an unlisted temperature: a = 6.096 Å, b = 7.681 Å, c = 11.902 Å and β = 117.77° (Wu and Brown, Acta Crystallographica B 29, 2009, 1973; COD 2107242). The relaxed volume is 1.4% smaller. In the measured cell, the relaxed fractional coordinates put every atom within 0.05 Å of its measured place."], "notes_on_the_results": {"notes": ["Relaxed Ba₂TiO₄: space group P2_1/c, 28 atoms in the primitive cell, 17.37 Å³ per atom, 5.28 g/cm³", "Neighbours: Ba1 has 8 O at 2.67 to 2.93 Å. Ba2 has 8 O at 2.54 to 3.43 Å and 1 Ti at 3.34 Å [1 more O at 3.60 Å]. Ti has 4 O (1 at 1.80, 1 at 1.82 and 2 at 1.83 Å) [TiO₄ tetrahedron, angles 104 to 112°]. O1 has 1 Ti at 1.83 Å and 4 Ba at 2.69 to 2.95 Å. O2 has 1 Ti at 1.83 Å and 5 Ba (4 at 2.67 to 3.06 and 1 at 3.43 Å). O3 has 1 Ti at 1.80 Å and 3 Ba (1 at 2.54, 1 at 2.78 and 1 at 2.93 Å). O4 has 1 Ti at 1.82 Å and 4 Ba (3 at 2.67 to 2.84 and 1 at 3.23 Å). The shortest Ba–Ba distance is 3.88 Å.", "Formation energy: −3.170 eV per atom, from bcc Ba (space group Im-3m), ω-Ti (space group P6/mmm; vdW-DF-cx puts this form 14 meV per atom lower than hcp Ti) and O₂ molecules.", "Magnetism: no moments survive from a start with parallel spins.", "Band gap (vdW-DF-cx): 4.31 eV, indirect, from the zone-boundary point k = (0.5, 0, 0) to Γ. The least direct gap is 4.45 eV, at Γ. Here k is in the reciprocal axes of the conventional cell."]}, "run_times": {"this_calculation": ["VASP, vdW-DF-cx single point, 2 runs (28 atoms): 2.3 min (12 k-points, spin-polarised, light settings) and 3.8 min (40 k-points) on 32 vCPUs (AMD EPYC).", "The learned potential PET-OMat, finite-difference Hessian to precondition DFT's relaxation (28 atoms): 11 s on 4 vCPUs (AMD EPYC).", "VASP, vdW-DF-cx relaxation (28 atoms, 12 k-points, 5 steps): 7.0 min on 32 vCPUs (AMD EPYC).", "VASP, vdW-DF-cx single point with band energies (28 atoms, 24 k-points, bands at 104 k-points): 31 min on 32 vCPUs (AMD EPYC).", "Together these used 23 vCPU-hours."]}}